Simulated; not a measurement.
{"formula": "TiVMnFe", "space_group": "P4mm", "property": "orbital make-up of the electronic states", "method": {"name": "r²SCAN, with Löwdin's projections of the states", "program": "our DFT code", "known_error": "In our tests on 61 crystals, our DFT code and VASP agreed within 0.05 eV on a centre and 1 point on a share nine times in ten, but another choice of orbitals often changes a share by 10 to 60% of itself, and typically moves a centre by 0.1 eV, or by 0.3 for an early metal's d and 0.7 for a metal's p."}, "notes": ["Our DFT code projects the states on free atoms' orbitals, made orthogonal by Löwdin's method, and our own script averages over energy, so counts and shares are approximate.", "A shell's centre is the mean energy of the middle 80% of its filled states, over all its element's atoms, and its marks are the means around their 10% and 90% points. Its count includes its share of the bonds, so a formally empty shell has one too.", "Energies are from the Fermi level, and states are counted down to −12 eV, or −17 for Ti 3d and V 3d. A shell may have gaps between its marks, so its centre is a mean and needn't be a level. Weight in a distant band can pull a mark far out, and the centre too.", "Densities of states are of both spins, and are converged to about 5%, except beside narrow peaks and in dips. Those at the Fermi level are averaged over about 0.1 eV, so beside a steep edge they take in its tail.", "The rest of the states lies in shells that aren't named, such as most elements' outer s, or in no orbital, as between the atoms. Most metals' empty p shells aren't projected on, so their neighbours' counts and shares take in part of that weight.", "The remaining notes are on the crystal's structure and ground state.", "r²SCAN puts the magnetic metals Cr, Fe and Co too low in energy beside many of their compounds, so one that has been made can seem unstable, most of all where that element is among its competing phases.", "r²SCAN can give a metal moments that are too large, or that the real one lacks, and can choose the wrong order."], "values": {"filled_shells": {"Ti 3d": {"electrons_per_atom": 3.0, "centre_eV": -1.89, "lower_mark_eV": -3.7, "upper_mark_eV": -0.5}, "V 3d": {"electrons_per_atom": 3.9, "centre_eV": -2.21, "lower_mark_eV": -3.8, "upper_mark_eV": -0.7}, "Mn 3d": {"electrons_per_atom": 5.9, "centre_eV": -2.24, "lower_mark_eV": -3.5, "upper_mark_eV": -0.8}, "Fe 3d": {"electrons_per_atom": 6.8, "centre_eV": -2.61, "lower_mark_eV": -3.9, "upper_mark_eV": -0.9}}, "states_at_the_fermi_level_per_eV_per_atom": 0.56, "mean_states_per_eV_per_atom_in_ranges_from_the_fermi_level": {"−1.5 to 0 eV": 0.97, "−0.3 to 0 eV": 0.61, "0 to 0.3 eV": 0.54, "0 to 1.5 eV": 1.0}, "shares_at_the_fermi_level_percent": {"Mn 3d": 21, "Ti 3d": 21, "Fe 3d": 21, "V 3d": 19, "the rest": 18}, "states_at_the_fermi_level_per_eV_per_atom_of_its_element": {"Ti 3d": 0.47, "V 3d": 0.43, "Mn 3d": 0.48, "Fe 3d": 0.47}}, "structure": {"cell": {"a": 2.967, "c": 6.056}, "sites": [["Ti", "1a", 0, 0, 0], ["V", "1a", 0, 0, 0.5046], ["Mn", "1b", 0.5, 0.5, 0.2622], ["Fe", "1b", 0.5, 0.5, 0.7414]], "relaxed_in": "r²SCAN", "starting_structure": "a calculated one from the Alexandria database"}, "ground_state": {"method": "r²SCAN", "program": "our DFT code", "energy_above_hull_meV_per_atom": 61, "magnetic_order": "ferrimagnetic"}, "notes_on_the_results": {"notes": ["Within 1.5 eV of the Fermi level the density of states, per eV and atom and averaged over about 0.1 eV, is highest (1.78) at the upper end of that range. Within 1.5 eV of the Fermi level it is lowest (0.52) at +0.15 eV."]}, "run_times": {"this_property": ["Our DFT code, r²SCAN single point with density of states (4 atoms, 864 k-points, 5,324-point k-mesh for the density of states, spin-polarised): 90 s on 4 vCPUs (AMD EPYC)."]}}